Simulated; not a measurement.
{"formula": "C16H10N4O4", "space_group": "P-1", "property": "band gap", "method": {"name": "HSE06, without phonons or spin–orbit coupling, but for the values that name the coupling", "program": "dft", "known_error": "In our tests on crystals of molecules or rare-gas atoms, HSE06's gap was 2 to 4.6 eV narrower than our G₀W₀'s and 3.8 narrower than one measured band gap, though 0.3 above one edge of absorption."}, "notes": ["Coordinates of k are in the reciprocal axes of the conventional cell."], "values": {"band_gap_eV": 4.09, "gap_type": "direct", "valence_top_at": "zone-boundary point k = (0.5, 0, −0.5)", "conduction_bottom_at": "zone-boundary point k = (0.5, 0, −0.5)", "least_direct_gap_eV": 4.09, "band_gap_with_spin_orbit_eV": 4.09}, "structure": {"cell": {"a": 7.864, "b": 9.942, "c": 10.54, "alpha": 108.08, "beta": 106.39, "gamma": 100.33}, "sites": [["C", "2i", 0.0148, 0.2859, 0.4235], ["C", "2i", 0.0796, 0.834, 0.824], ["C", "2i", 0.1882, 0.8973, 0.3293], ["C", "2i", 0.2078, 0.6386, 0.2336], ["C", "2i", 0.2138, 0.7736, 0.2197], ["C", "2i", 0.2214, 0.9543, 0.9554], ["C", "2i", 0.2203, 0.5229, 0.1254], ["C", "2i", 0.24, 0.5497, 0.0075], ["C", "2i", 0.2379, 0.7899, 0.0975], ["C", "2i", 0.2599, 0.4366, 0.8937], ["C", "2i", 0.29, 0.0921, 0.9531], ["C", "2i", 0.2938, 0.0479, 0.5726], ["C", "2i", 0.277, 0.9367, 0.0866], ["C", "2i", 0.4037, 0.208, 0.0801], ["C", "2i", 0.4457, 0.7015, 0.6596], ["C", "2i", 0.4434, 0.1808, 0.2055], ["H", "2i", 0.0371, 0.7242, 0.4937], ["H", "2i", 0.034, 0.397, 0.4235], ["H", "2i", 0.145, 0.2588, 0.4368], ["H", "2i", 0.1548, 0.0355, 0.5754], ["H", "2i", 0.1949, 0.6232, 0.3283], ["H", "2i", 0.2121, 0.4156, 0.1322], ["H", "2i", 0.2491, 0.109, 0.8536], ["H", "2i", 0.3413, 0.1475, 0.5541], ["H", "2i", 0.3893, 0.0495, 0.6704], ["H", "2i", 0.4603, 0.3169, 0.0834], ["O", "2i", 0.0634, 0.2373, 0.177], ["O", "2i", 0.0776, 0.9637, 0.3004], ["O", "2i", 0.1254, 0.8195, 0.7096], ["O", "2i", 0.2973, 0.921, 0.4606], ["N", "2i", 0.2495, 0.6795, 0.993], ["N", "2i", 0.2816, 0.3467, 0.8043], ["N", "2i", 0.3557, 0.6054, 0.5519], ["N", "2i", 0.3848, 0.0479, 0.209]], "relaxed_in": "r²SCAN+rVV10", "starting_structure": "a measured one from the Crystallography Open Database"}, "ground_state": {"method": "r²SCAN+rVV10", "program": "dft", "energy_above_hull_meV_per_atom": 319, "band_gap_eV": 3.3, "magnetic_order": "none"}, "notes_on_the_results": {"notes": ["The conduction bands are as low at the zone-boundary point k = (0.5, 0, 0), to within 0.01 eV.", "Spin–orbit coupling doesn't change the gap in r²SCAN on this structure, and so is taken not to change HSE06's.", "The remaining notes are on the crystal's structure and ground state.", "Its volume ends 9% smaller than in the measured structure from which it began. The calculation leaves out thermal and zero-point expansion."]}, "run_times": {"this_property": ["HSE06 single point with band energies (68 atoms, 12 k-points, bands at 6 k-points): 56 s on 32 vCPUs (Intel Xeon).", "r²SCAN single point, 2 runs (68 atoms): 18 s (18 k-points) and 39 s (72 k-points) on 16 vCPUs (Intel Xeon).", "r²SCAN single point with band energies, 3 runs (68 atoms, 18 k-points): from 34 s (bands at 45 k-points) to 73 s (bands at 77 k-points) on 16 vCPUs (Intel Xeon), summing to 2.4 min.", "r²SCAN+SOC single point with band energies (68 atoms, 18 k-points, with a search for the band edges over many further k-points): 91 s on 16 vCPUs (Intel Xeon).", "Together these used 1.8 vCPU-hours.", "Of these, the runs added for a study of the band edges with spin–orbit coupling (methods run: r²SCAN, r²SCAN+SOC) used 78 vCPU-minutes.", "A calculation may also rest on runs that weren't added for it."]}}